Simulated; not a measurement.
{"title": "Cl* + H* → HCl(g), at neighbouring atoms of two dimers in one row (Si–Cl and Si–H) on Si(001)-2×1, with one P atom just under the site", "sort": "recombinative desorption", "process": "epitaxy on Si from the vapour, or its doping, pretreatment or contamination", "equation": "Cl* + H* → HCl(g)", "surface": "Si(001)-2×1, with one P atom just under the site: rows of dimers, eight to a cell. It is clean but for the reacting site. The site is neighbouring atoms of two dimers in one row (Si and Si), of which the first bears Cl and the second H. In the equation, * marks a group on the surface.", "series": [{"series": "recombinative desorption, as a guest atom changes (reaction: Cl* + H* → HCl(g); crystal: Si; face: (001)-2×1; cover of the other sites: none; at neighbouring atoms of two dimers in one row (Si–Cl and Si–H))", "what_changes": "a guest atom", "here": "with one P atom just under the site"}, {"series": "recombinative desorption, as the reaction changes (crystal: Si; face: (001)-2×1; cover of the other sites: none; site: neighbouring atoms of two dimers in one row; a guest atom: with one P atom just under the site)", "what_changes": "the reaction", "here": "Cl* + H* → HCl(g), at neighbouring atoms of two dimers in one row (Si–Cl and Si–H)"}, {"series": "recombinative desorption, as the site changes (reaction: Cl* + H* → HCl(g); crystal: Si; face: (001)-2×1; cover of the other sites: none; a guest atom: with one P atom just under the site)", "what_changes": "the site", "here": "at neighbouring atoms of two dimers in one row (Si–Cl and Si–H)"}, {"series": "recombinative desorption, as the cover of the other sites changes (reaction: Cl* + H* → HCl(g); crystal: Si; face: (001)-2×1; a guest atom: with one P atom just under the site; at neighbouring atoms of two dimers in one row (Si–Cl and Si–H))", "what_changes": "the cover of the other sites", "here": "none"}], "method": {"slab": "The slab has 7 atomic layers, and was built at the bulk's r²SCAN+rVV10 lattice constants. Its lowest two layers are held, as is the underside's ending of H. The top's reconstruction and cover were chosen, and weren't tested against others. For this record DFT relaxed all but the 64 held atoms of the slab's 146 (Si₁₁₁PH₃₃Cl), in a periodic cell of 15.37 by 15.37 Å at 90° (2.36 nm²) that is 25 Å high.", "dft": "Plane-wave PAW DFT in our DFT code, with a cutoff of 510 eV (around which the plane waves fade out), the single k-point (0.25, 0.25), Gaussian smearing of 0.02 eV and a dipole correction. Each gas is one molecule in a box, at the same cutoff. Structures were converged on r²SCAN+rVV10's own forces, to 0.03 eV/Å unless a doubt says otherwise, by our optimiser, in which a learned potential only chooses the next point. Each energy is then a single point with a search for lower electronic states, magnetic ones included. The values in HSE06-D3(BJ), rev-vdW-DF2 and RPBE are such single points on r²SCAN+rVV10's structures, and not those methods' own minima or saddles. RPBE has no dispersion term, so can put a state that dispersion binds, as it does a large adsorbed molecule, far too high.", "search": "Paths were searched with the potential PET-MAD (PET-MAD-S 1.6, learned from r²SCAN without spin), with D3(BJ) added. From 1 choice of reacting atoms it relaxed 95 poses with the bonds half made, tried to climb from 3 of them to saddles, and drove the bonds from 10 other starts, and found 11 paths, repeats included. 2 of the lowest paths were then tried in DFT. The record gives one that runs downhill from the gas if there is one, and otherwise the lowest, preferring those without side reactions. A lower path, or another reaction altogether, may exist.", "zero_point_terms": "They are harmonic, from the vibrations of 9 atoms at and around the reacting bonds, with all the others held. Each is for r²SCAN+rVV10's own states, and needn't suit a method whose value is between others.", "warnings": "The optimiser's points go through the program's interface for dynamics, which can warn of a trajectory's energy whenever the search jumps to an unrelated structure. A real change of electronic state at a given structure shows against its single point, and is then listed as a doubt."}, "known_errors": ["This sort of step missed our check against measurements. Against 6 measured barriers to the desorption of H₂ from Si, Ge and diamond, and of HCl and HBr from Ge, with zero-point terms added and the lowest of our mechanisms for each, r²SCAN+rVV10 was off by 0.33 eV on average (15% of their mean size), and too high in 4. On the same structures the error was 0.34 eV (15%) in HSE06-D3(BJ), 0.43 eV (19%) in rev-vdW-DF2, 0.49 eV (21%) in RPBE. Of 8 differences over 0.3 eV between those cases, r²SCAN+rVV10 had the right sign in 8, and was off by 0.63 eV (39%) on average. Most of the references rest on desorption peaks with an assumed prefactor, and are uncertain by about 15%. The largest misses, on diamond, are each for one mechanism. ", "In 94 random steps of this kind, a second search with two to four times the tries found a path more than 0.1 eV lower, or one with no barrier, in 6, where barriers averaged 1.0 eV. Six slower ones hadn't ended, and neither search can find a mechanism that wasn't among its routes.", "On our structures, mostly of non-metals, VASP's single points repeated 133 of r²SCAN+rVV10's barriers to 0.008 eV on average (1% of their mean size), and 159 reaction energies to 0.012 eV (1%). A finer k-mesh moved such values by under 0.01 eV on average (under 1%), and by 0.17 eV at most.", "Energies are electronic ones, extrapolated to no smearing, with no zero-point, thermal or entropy terms and no spin–orbit coupling. They hold for this slab and coverage, and the slab's size wasn't varied for this case."], "reacting_bonds": {"site_and_mechanism": "the two groups join and leave", "bonds_to_form": ["Cl146–H145"], "bonds_to_break": ["Si15–H145"], "bonds_free_to_break_or_stay": ["Si11–Cl146"]}, "outcome": "No saddle was found. The atoms were dragged into the product's bonding, and fell out of it when they were let go. So as far as it was followed, the step needs only the rise to the products apart. The rest of the way to the gas wasn't calculated.", "values": [{"quantity": "rise with no saddle", "definition": "The energy of the products apart less that of the surface before the step. r²SCAN+rVV10 found no saddle on the way. The other methods didn't test for one.", "eV": {"r²SCAN+rVV10": 2.93, "HSE06-D3(BJ)": 2.91, "rev-vdW-DF2": 2.63, "RPBE": 2.28}, "agreement": "The slab's 3 methods with dispersion span 0.30 eV, or 10% of r²SCAN+rVV10's value.", "zero_point_term_to_add_eV": {"r²SCAN+rVV10": -0.08}}, {"quantity": "reaction energy", "definition": "The energy of the products apart less that of the surface before the step. It's negative where the step releases energy. The surface after is the lowest of 3 relaxed forms.", "eV": {"r²SCAN+rVV10": 2.93, "HSE06-D3(BJ)": 2.91, "rev-vdW-DF2": 2.63, "RPBE": 2.28}, "agreement": "The slab's 3 methods with dispersion agree on the sign, and span 0.30 eV, or 10% of r²SCAN+rVV10's value. RPBE, without dispersion, has the same sign as r²SCAN+rVV10.", "zero_point_term_to_add_eV": {"r²SCAN+rVV10": -0.08}}], "notes": ["HSE06-D3(BJ)'s values are less sure, since the program warned of the surface before the step and the surface after the step (dispersion reference change, gap may close)."], "states": {"about": "All of these are r²SCAN+rVV10's, unless a key names another method. An atom's number is its place in the cell, and a bonded neighbour is any atom within about 1.3 times the sum of the covalent radii, which at a saddle can be a mere contact. Energies count from the surface before the step, with any arriving gas far away. Stiff vibrations are the harmonic ones above 1300 cm⁻¹, of the atoms around the reacting bonds alone. Bader's charges are left out where their basins were doubtful, and on a slab with covalent bonds between like atoms, where their signs can mislead. Löwdin's are on another scale, and are too positive by the electrons that their orbitals miss, as their mean shows. Atoms' moments are Hirshfeld's. A slab's gap and edges are those of the whole thin slab at its k-points, surface states and underside included, so they aren't the material's own. Those points omit Γ, so they can overstate even the slab's gap, and serve only to compare states. Where a molecule has no bound empty level, its LUMO is a state of its box. The dipole is the whole cell's, and is positive where its positive end is on top.", "in_order": [{"state": "the surface before the step", "is": "a minimum", "energy_eV": 0.0, "lengths_Å": {"Cl146–H145": 4.11, "Si15–H145": 1.49, "Si11–Cl146": 2.08}, "stiff_vibrations_per_cm": [2175], "bonded_neighbours_Å": {"Si11": "Cl146 2.08, P23 2.34, Si27 2.37, Si12 2.43", "Si15": "H145 1.49, Si27 2.37, Si31 2.37, Si16 2.39", "H145": "Si15 1.49", "Cl146": "Si11 2.08"}, "loewdin_charges_e": {"Si11": 0.44, "Si15": 0.18, "H145": -0.03, "Cl146": -0.23, "mean of all atoms": 0.04}, "moments_muB": {"cell": 1.0, "Si16": 0.57}, "gap_eV": {"r²SCAN+rVV10": 0.39, "HSE06-D3(BJ)": 0.73}, "band_edges_from_the_vacuum_eV": {"r²SCAN+rVV10": {"highest_filled": -5.19, "lowest_empty": -4.8}, "HSE06-D3(BJ)": {"highest_filled": -5.33, "lowest_empty": -4.61}}, "dipole_e_Å": -0.45}, {"state": "the path's start", "is": "a minimum", "energy_eV": 0.0, "lengths_Å": {"Cl146–H145": 4.11, "Si15–H145": 1.49, "Si11–Cl146": 2.08}}, {"state": "the path's end", "is": "no minimum, but the point to which the atoms were dragged", "energy_eV": 2.78, "lengths_Å": {"Cl146–H145": 1.28, "Si15–H145": 3.59, "Si11–Cl146": 4.14}}, {"state": "the surface after the step", "is": "a minimum", "bonded_neighbours_Å": {"Si11": "Si12 2.37, Si27 2.41, P23 2.40", "Si15": "Si27 2.33, Si31 2.33, Si16 2.33"}, "loewdin_charges_e": {"Si11": -0.08, "Si15": 0.2, "mean of all atoms": 0.04}, "moments_muB": {"cell": 1.0, "Si12": 0.21, "Si7": 0.15, "Si15": 0.11, "Si4": 0.11}, "gap_eV": {"r²SCAN+rVV10": 0.25, "HSE06-D3(BJ)": 0.4}, "band_edges_from_the_vacuum_eV": {"r²SCAN+rVV10": {"highest_filled": -5.0, "lowest_empty": -4.76}, "HSE06-D3(BJ)": {"highest_filled": -4.96, "lowest_empty": -4.56}}, "dipole_e_Å": -0.38}, {"state": "the leaving gas", "is": "a molecule of HCl", "lengths_Å": {"Cl146–H145": 1.28}, "stiff_vibrations_per_cm": [2975], "bonded_neighbours_Å": {"H145": "Cl146 1.28", "Cl146": "H145 1.28"}, "loewdin_charges_e": {"H145": 0.28, "Cl146": -0.19, "mean of all atoms": 0.05}, "homo_lumo_gap_eV": {"r²SCAN+rVV10": 7.77, "HSE06-D3(BJ)": 8.29}}]}, "structures": {"about": "Positions in Å of the reacting groups and the atoms that hold them, with the vacuum along +z. The slab is periodic in its plane, so two bonded atoms may be printed a cell apart. The minima and saddles are r²SCAN+rVV10's.", "the path's start": "Si11 8.49 7.65 14.89; Si12 10.88 7.67 15.29; Si15 8.44 11.51 14.99; Si16 10.83 11.50 14.89; P23 7.85 5.75 13.69; Si27 7.80 9.60 13.74; Si31 7.79 13.43 13.76; H145 7.89 11.53 16.37; Cl146 7.41 7.46 16.66", "the surface after the step": "Si11 8.30 7.59 15.20; Si12 10.57 7.70 14.52; Si15 8.68 11.49 14.52; Si16 10.90 11.54 15.26; P23 7.85 5.80 13.67; Si27 7.79 9.48 13.79; Si31 7.79 13.53 13.81"}, "run_times": ["relaxations with the learned potential PET-MAD and D3(BJ) (146 atoms): 42 s on 8 vCPUs (AMD EPYC).", "r²SCAN+rVV10 relaxation in our DFT code, with the learned potential PET-MAD choosing the steps, 9 runs (144 to 148 atoms): 199 to 1,839 s each on 16 vCPUs (AMD EPYC, Intel Xeon).", "r²SCAN+rVV10 single point in our DFT code, with a search for lower electronic states, 10 runs (144 to 146 atoms): 102 to 490 s each on 16 vCPUs (AMD EPYC, Intel Xeon).", "search for the step's paths with the learned potential PET-MAD and D3(BJ) (146 atoms): 1,795 s on 16 vCPUs (AMD EPYC).", "r²SCAN+rVV10 search for saddles and their ends in our DFT code, with the learned potential PET-MAD choosing the steps (146 atoms): 2,840 s on 16 vCPUs (AMD EPYC).", "r²SCAN+rVV10 relaxation of a molecule in our DFT code, with the learned potential PET-MAD choosing the steps (2 atoms): 20 s on 8 vCPUs (AMD EPYC).", "r²SCAN+rVV10 single point of a molecule in our DFT code, with a search for lower electronic states (2 atoms): 16 s on 8 vCPUs (AMD EPYC).", "rev-vdW-DF2 single point of a molecule in our DFT code, with a search for lower electronic states (2 atoms): 16 s on 8 vCPUs (AMD EPYC).", "RPBE single point of a molecule in our DFT code, with a search for lower electronic states (2 atoms): 10 s on 8 vCPUs (AMD EPYC).", "HSE06-D3(BJ) single point of a molecule in our DFT code, with a search for lower electronic states (2 atoms): 15 s on 8 vCPUs (AMD EPYC).", "rev-vdW-DF2 single point in our DFT code, with a search for lower electronic states, 2 runs (144 to 146 atoms): 130 to 359 s each on 16 vCPUs (AMD EPYC, Intel Xeon).", "RPBE single point in our DFT code, with a search for lower electronic states, 2 runs (144 to 146 atoms): 99 to 239 s each on 16 vCPUs (AMD EPYC).", "HSE06-D3(BJ) single point in our DFT code, with a search for lower electronic states, 2 runs (144 to 146 atoms): 19 to 21 s each on one H200.", "r²SCAN+rVV10 force constants by finite differences in our DFT code, 2 runs (144 to 146 atoms): 1,248 to 1,690 s each on 16 vCPUs (AMD EPYC).", "r²SCAN+rVV10 force constants by finite differences in our DFT code (2 atoms): 31 s on 8 vCPUs (AMD EPYC)."]}